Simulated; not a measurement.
{"title": "On HfF₄(100), one Hf atom takes 4 tfac in exchange for the surface's halide", "sort": "ligand exchange", "process": "A model of a step in thermal atomic layer etching. Materials and reagents are varied systematically, so this pair needn't be a known or workable etch.", "surface": "HfF₄(100). The reacting atom is one of the top Hf atoms, chosen for its low coordination. It starts with 6 F as neighbours, of which 1 F is terminal.", "notation": "Each energy is that of its equation's right side less the left, so it's negative where energy is released. What isn't in square brackets is a gas. tfac is trifluoroacetylacetonate.", "series": [{"series": "On fluorides and fluorinated surfaces, a metal atom takes 4 tfac in exchange for the surface's halide", "what_changes": "the surface", "here": "HfF₄(100)"}, {"series": "On HfF₄(100), one Hf atom takes 4 of an anionic ligand in exchange for the surface's halide", "what_changes": "the ligand", "here": "tfac"}, {"series": "On HfF₄(100), one Hf atom takes one tfac after another", "what_changes": "their number", "here": 4}, {"series": "On fluorides and fluorinated surfaces, a metal atom takes as many tfac as its valence", "what_changes": "the surface", "here": "HfF₄(100)"}], "method": {"slab": "The slab was cut from the crystal, at r²SCAN+rVV10's lattice, as a stoichiometric and nonpolar one whose ending the learned potential PET-MAD chose. Both its sides were relaxed in r²SCAN+rVV10 before its lowest atoms were held. For this record DFT relaxed all but the 54 held atoms of the slab's 160 (Hf₃₂F₁₂₈), in a periodic cell of 12.51 by 12.51 Å at 104° (1.52 nm²) that is 32.5 Å high.", "dft": "Plane-wave PAW DFT in our DFT code, with a cutoff of 570 eV (around which the plane waves fade out), the Γ point alone, Gaussian smearing of 0.02 eV and a dipole correction. Each gas is one molecule in a box, at the same cutoff. Structures were converged on r²SCAN+rVV10's own forces, to 0.03 eV/Å unless a doubt says otherwise, by our optimiser, in which a learned potential only chooses the next point. Each energy is then a single point with a search for lower electronic states, magnetic ones included. The values in HSE06-D3(BJ), rev-vdW-DF2, RPBE and ωB97M-V are such single points on r²SCAN+rVV10's structures, and not those methods' own minima or saddles. RPBE has no dispersion term, so can put a state that dispersion binds, as it does a large adsorbed molecule, far too high. The values on a finer k-mesh are single points on the same structures.", "search": "Each changed surface was searched with the potential PET-MAD-S 1.6, learned from r²SCAN without spin, with D3(BJ) added, in 432 to 624 relaxations from random starts, short hot dynamics, ligands placed anew and hops of anions. Only forms in which every ligand is whole and bonded to the reacting atom, and no other metal atom has moved by over 1.6 Å, were counted. Those counts include a deeper search, from new starts and with more moves of anions, for the surface with 3 tfac on its Hf atom and 3 F fewer, the surface with 4 tfac on its Hf atom and 4 F fewer and the surface without its Hf atom and 4 F. For the surface with 4 tfac on its Hf atom and 4 F fewer, DFT also relaxed a form that was found from another start, or on the matching slab of Zr. The vacancy was also searched without the limit on moves, which gained 0.1 eV at most. More starts were then made from these states' forms and their relatives' (with other ligands, or more or fewer, on this slab or a like one), and most were first relaxed and ranked with a second learned potential. Such a start led DFT to the given form of [the surface with 4 tfac on its Hf atom and 4 F fewer]. This record's counts and times leave out that ranking, and the starts that weren't kept. Molecules' shapes and spins were searched with the learned potential OrbMol-v2. DFT relaxed the lowest one or few of each, and its own lowest is given. A lower form may exist.", "crystal": "The bulk crystal is HfF₄ in the space group C2/c, relaxed in r²SCAN+rVV10, with a 3×3×4 mesh of k-points."}, "known_errors": ["This sort missed our check against the temperatures at which chlorosilanes and TiCl₄ begin to etch fluoride powders, which tests only an order. Over 17 cases, the energy of an atom's whole removal from one flat face in r²SCAN+rVV10 put 28 of 38 like pairs (74%) in the measured order, where the mark was 75% and chance gives 50%. Those cases rest on seven slabs, and no other ligand or sort of surface was tested.", "A search with twice the effort and another seed led DFT to a form of one of the changed surfaces over 0.1 eV lower in 11 of 46 repeated cases (by up to 1.33 eV). Those repeats were made without any deeper search. On halides, slabs with 1.5 to 2.1 times the atoms changed 12 cases' energies by 0.076 eV on average (2.1% of their mean size), and by at most 0.22. VASP, on the same structures and where it found the same total moments, changed 26 cases' energies by 0.035 eV on average (1.3% of their mean size), and by at most 0.18. A finer k-mesh changed 24 cases' energies by 0.007 eV on average (0.2% of their mean size), and by at most 0.08.", "With two or more ligands on the atom, one search alone can miss a far lower form. ", "Molecules and crystals passed our check of the changes between like cases, against measured or tabulated enthalpies, which include the vibrations that these energies lack. r²SCAN+rVV10's mean errors, with their shares of the enthalpies' mean size, were 0.17 eV (5%) for 19 sublimations of halides, 0.10 eV (9%) for 13 gaseous dimers and adducts, 0.31 eV (33%) for 9 gas reactions that each exchange two to four F for Cl (half of it from InF₃ alone) and 0.33 eV (35%) for 4 reactions that form gaseous acetylacetonates. In the first two groups its values mostly lie above the enthalpies. On r²SCAN+rVV10's structures the four shares were 4, 8, 50 and 52% in HSE06-D3(BJ); 11, 10, 39 and 46% in rev-vdW-DF2; 43, 42, 41 and 53% in RPBE; 4, 5, 35 and 24% in ωB97M-V.", "Energies are electronic ones, extrapolated to no smearing, with no zero-point, thermal or entropy terms and no spin–orbit coupling. They hold for this slab and coverage, and the slab's size wasn't varied for this case.", "These are differences between minima. No barrier was calculated, nor any decomposition of the ligands, and each gas is the one written molecule, though some would condense or form larger ones."], "doubts": ["Some of these results are doubtful; see the notes after them."], "values": [{"quantity": "energy to take up the last ligand from its acid", "definition": "[the surface with 3 tfac on its Hf atom and 3 F fewer] + Htfac → [the surface with 4 tfac on its Hf atom and 4 F fewer] + HF", "eV": {"r²SCAN+rVV10": 0.79, "HSE06-D3(BJ)": 0.96, "rev-vdW-DF2": 0.72, "RPBE": 1.84, "ωB97M-V": 0.53, "r²SCAN+rVV10 on a finer k-mesh": 0.79}, "agreement": "The 4 methods with dispersion agree on the sign, and span 0.43 eV, or 54% of r²SCAN+rVV10's value. RPBE, without dispersion, has the same sign as r²SCAN+rVV10."}, {"quantity": "energy for the atom to leave with its ligands", "definition": "[the surface with 4 tfac on its Hf atom and 4 F fewer] → [the surface without its Hf atom and 4 F] + Hf(tfac)₄", "eV": {"r²SCAN+rVV10": 3.68, "HSE06-D3(BJ)": 2.81, "rev-vdW-DF2": 2.31, "RPBE": -2.99, "ωB97M-V": 3.91, "r²SCAN+rVV10 on a finer k-mesh": 3.68}, "agreement": "The 4 methods with dispersion agree on the sign, and span 1.60 eV, or 43% of r²SCAN+rVV10's value. RPBE, without dispersion, has the opposite sign to r²SCAN+rVV10."}, {"quantity": "energy for the atom to leave as its plain halide", "definition": "[the starting surface] → [the surface without its Hf atom and 4 F] + HfF₄", "eV": {"r²SCAN+rVV10": 3.65, "HSE06-D3(BJ)": 3.23, "rev-vdW-DF2": 2.69, "RPBE": 0.81, "ωB97M-V": 3.69, "r²SCAN+rVV10 on a finer k-mesh": 3.65}, "agreement": "The 4 methods with dispersion agree on the sign, and span 1.00 eV, or 27% of r²SCAN+rVV10's value. RPBE, without dispersion, has the same sign as r²SCAN+rVV10."}, {"quantity": "energy of the whole removal from this site", "definition": "[the starting surface] + 4 Htfac → [the surface without its Hf atom and 4 F] + Hf(tfac)₄ + 4 HF", "eV": {"r²SCAN+rVV10": 3.3, "HSE06-D3(BJ)": 3.01, "rev-vdW-DF2": 2.77, "RPBE": 2.48, "ωB97M-V": 2.93, "r²SCAN+rVV10 on a finer k-mesh": 3.3}, "agreement": "The 4 methods with dispersion agree on the sign, and span 0.53 eV, or 16% of r²SCAN+rVV10's value. RPBE, without dispersion, has the same sign as r²SCAN+rVV10."}, {"quantity": "energy of the whole removal from the bulk crystal", "definition": "[one Hf atom's share of the bulk crystal] + 4 Htfac → Hf(tfac)₄ + 4 HF", "eV": {"r²SCAN+rVV10": 2.38, "HSE06-D3(BJ)": 2.17, "rev-vdW-DF2": 2.05, "RPBE": 2.16, "ωB97M-V": 2.02}, "agreement": "The 4 methods with dispersion agree on the sign, and span 0.36 eV, or 15% of r²SCAN+rVV10's value. RPBE, without dispersion, has the same sign as r²SCAN+rVV10."}], "notes": ["In the search for the surface with 3 tfac on its Hf atom and 3 F fewer, the learned potential met a form 0.48 eV below its own lowest, in which a ligand was no longer bonded to the reacting atom, and which DFT didn't calculate. That form was passed over, so the state may be metastable.", "In the search for the surface with 4 tfac on its Hf atom and 4 F fewer, the learned potential met a form 0.86 eV below the given one, in which a ligand was no longer bonded to the reacting atom, and which DFT didn't calculate. That form was passed over, so the state may be metastable.", "With 4 tfac, the Hf atom has moved 2.8 Å from its site, and is already partly removed."], "states": {"about": "All of these are r²SCAN+rVV10's, unless a key names another method. An atom's number is its place in the cell, and a bonded neighbour is any atom within about 1.3 times the sum of the covalent radii. A slab's gap and edges are those of the whole thin slab at its k-points, surface states and underside included, so they aren't the material's own. Where a molecule has no bound empty level, its LUMO is a state of its box. The dipole is the whole cell's, and is positive where its positive end is on top. Numbers differ from state to state. Positions are those of the reacting atom, its ligands and their bonded neighbours, or of the atoms around a vacancy, with the vacuum along +z.", "each": [{"state": "the starting surface", "formula": "Hf₃₂F₁₂₈", "bonded_neighbours_Å": {"Hf30": "F148 1.87, F128 2.01, F134 2.02, F117 2.02, F139 2.04, F109 2.11"}, "bonds_that_tie_it_to_the_surface_Å": {"Hf30": [2.01, 2.02, 2.02, 2.04, 2.11]}, "bader_charges_e": {"Hf30": 2.91}, "gap_eV": {"r²SCAN+rVV10": 6.05, "HSE06-D3(BJ)": 7.61}, "band_edges_from_the_vacuum_eV": {"r²SCAN+rVV10": {"highest_filled": -10.83, "lowest_empty": -4.78}, "HSE06-D3(BJ)": {"highest_filled": -11.99, "lowest_empty": -4.38}}, "dipole_e_Å": 0.0, "positions_Å": "Hf30 4.20 6.51 17.83; F109 5.38 6.00 16.17; F117 4.10 4.52 18.15; F128 5.95 7.34 18.35; F134 3.69 8.34 17.14; F139 2.76 6.08 16.46; F148 3.32 6.80 19.46"}, {"state": "the surface with 3 tfac on its Hf atom and 3 F fewer", "formula": "Hf₃₂C₁₅H₁₂O₆F₁₃₄", "other_starts_relaxed_by_dft_lie_higher_by_eV": [0.06, 0.06, 0.47], "bonded_neighbours_Å": {"Hf30": "F133 2.08, F138 2.10, F127 2.12, F145 2.15, F109 2.15, O172 2.09, O195 2.10, O158 2.19"}, "bonds_that_tie_it_to_the_surface_Å": {"Hf30": [2.08, 2.1, 2.12, 2.15, 2.15]}, "ligands'_bonds_to_metal_atoms_Å": ["tfac: O158–Hf30 2.19, O167–Hf29 2.00", "tfac: O172–Hf30 2.09, O181–Hf21 2.06", "tfac: O186–Hf24 2.05, O195–Hf30 2.10"], "rise_from_its_starting_place_Å": 0.14, "bader_charges_e": {"Hf30": 2.95, "O158": -1.24, "O167": -1.27, "O172": -1.25, "O181": -1.26, "O186": -1.25, "O195": -1.25, "sum over the ligands": -1.92}, "gap_eV": {"r²SCAN+rVV10": 3.26, "HSE06-D3(BJ)": 4.11}, "dipole_e_Å": 1.37}, {"state": "the surface with 4 tfac on its Hf atom and 4 F fewer", "formula": "Hf₃₂C₂₀H₁₆O₈F₁₃₆", "other_starts_relaxed_by_dft_lie_higher_by_eV": [0.14, 1.12, 1.12, 1.13, 1.16, 1.2, 1.51], "bonded_neighbours_Å": {"Hf30": "O171 2.09, O208 2.10, O199 2.16, O185 2.17, O166 2.22, O180 2.23, F140 2.12, F132 2.16"}, "bonds_that_tie_it_to_the_surface_Å": {"Hf30": [2.12, 2.16]}, "ligands'_bonds_to_metal_atoms_Å": ["tfac: O157–Hf21 2.13, O166–Hf21 2.20, O166–Hf30 2.22", "tfac: O171–Hf30 2.09, O180–Hf21 2.68, O180–Hf30 2.23", "tfac: O185–Hf29 2.31, O185–Hf30 2.17, O194–Hf29 2.22", "tfac: O199–Hf30 2.16, O208–Hf30 2.10"], "rise_from_its_starting_place_Å": 1.76, "bader_charges_e": {"Hf30": 2.82, "O157": -1.22, "O166": -1.27, "O171": -1.23, "O180": -1.25, "O185": -1.27, "O194": -1.21, "O199": -1.24, "O208": -1.24, "sum over the ligands": -2.52}, "gap_eV": {"r²SCAN+rVV10": 3.39, "HSE06-D3(BJ)": 4.23}, "band_edges_from_the_vacuum_eV": {"r²SCAN+rVV10": {"highest_filled": -7.06, "lowest_empty": -3.67}, "HSE06-D3(BJ)": {"highest_filled": -7.55, "lowest_empty": -3.32}}, "dipole_e_Å": 1.96, "positions_Å": "Hf21 7.63 8.70 17.77; Hf29 2.59 10.21 17.10; Hf30 4.71 8.65 19.59; F132 3.62 8.53 17.73; F140 5.88 9.67 18.15; O157 8.67 7.46 19.16; C158 8.44 6.30 19.61; C159 9.28 5.93 20.84; F160 8.78 6.67 21.86; F161 9.18 4.65 21.18; F162 10.56 6.25 20.70; C163 7.40 5.47 19.23; C164 6.21 6.02 18.78; C165 4.98 5.23 18.71; O166 6.10 7.30 18.50; H167 7.39 4.44 19.56; H168 4.90 4.88 17.67; H169 4.99 4.39 19.39; H170 4.09 5.84 18.85; O171 4.38 9.51 21.47; C172 5.12 9.62 22.50; C173 4.31 9.91 23.76; F174 3.45 8.91 24.00; F175 5.08 10.06 24.85; F176 3.60 11.03 23.60; C177 6.49 9.56 22.56; C178 7.28 9.43 21.39; C179 8.72 9.80 21.42; O180 6.78 9.10 20.27; H181 6.98 9.74 23.50; H182 9.12 9.75 22.43; H183 9.30 9.18 20.74; H184 8.79 10.84 21.06; O185 3.75 10.53 19.07; C186 3.58 11.60 19.84; C187 4.85 12.40 20.08; F188 5.34 12.80 18.89; F189 5.82 11.66 20.64; F190 4.66 13.46 20.86; C191 2.38 12.00 20.29; C192 1.21 11.28 19.86; C193 0.03 11.18 20.75; O194 1.18 10.70 18.75; H195 2.29 12.84 20.95; H196 0.36 10.89 21.75; H197 -0.70 10.49 20.34; H198 -0.43 12.18 20.83; O199 5.22 7.07 20.97; C200 4.52 6.33 21.73; C201 5.37 5.52 22.71; F202 6.22 4.72 22.05; F203 6.09 6.34 23.48; F204 4.62 4.75 23.51; C205 3.16 6.19 21.71; C206 2.36 6.89 20.78; C207 0.92 6.59 20.66; O208 2.85 7.76 19.99; H209 2.69 5.49 22.38; H210 0.36 7.49 20.41; H211 0.52 6.11 21.55; H212 0.80 5.90 19.83"}, {"state": "Htfac", "formula": "C₅H₅O₂F₃", "bonded_neighbours_Å": {"H1": "O11 1.02"}, "bader_charges_e": {"H1": 0.65, "O11": -1.19}}, {"state": "HF", "formula": "HF", "bonded_neighbours_Å": {"H1": "F2 0.92"}, "bader_charges_e": {"H1": 0.72, "F2": -0.72}}, {"state": "the surface without its Hf atom and 4 F", "formula": "Hf₃₁F₁₂₄", "other_starts_relaxed_by_dft_lie_higher_by_eV": [0.05, 0.13, 0.31], "bonded_neighbours_Å": {"F136": "Hf30 1.91", "F115": "Hf24 1.88", "Hf21": "F126 1.88, F138 1.89, F108 2.01, F109 2.11, F125 2.13, F112 2.14", "Hf24": "F115 1.88, F140 1.89, F141 2.03, F116 2.07, F121 2.11, F130 2.13", "Hf29": "F143 1.86, F129 2.03, F123 2.05, F128 2.06, F127 2.06, F137 2.08", "Hf22": "F52 2.02, F50 2.03, F112 2.04, F53 2.04, F45 2.08, F118 2.08, F111 2.09", "F126": "Hf21 1.88", "Hf25": "F139 1.88, F131 1.91, F122 2.13, F141 2.14, F117 2.15, F114 2.16, F108 2.20"}, "gap_eV": {"r²SCAN+rVV10": 5.8, "HSE06-D3(BJ)": 7.39}, "dipole_e_Å": -0.1, "positions_Å": "Hf21 -1.84 -3.47 17.81; Hf22 -2.16 -6.42 15.01; Hf24 2.93 2.53 17.92; Hf25 -0.41 0.39 17.89; Hf29 2.57 10.26 16.90; F115 2.97 4.06 19.01; F126 -1.27 -4.56 19.22; F136 2.88 6.15 16.21"}, {"state": "Hf(tfac)₄", "formula": "HfC₂₀H₁₆O₈F₁₂", "other_starts_relaxed_by_dft_lie_higher_by_eV": [0.0], "bonded_neighbours_Å": {"Hf1": "8 O at 2.14 to 2.20"}, "bader_charges_e": {"Hf1": 2.81, "O2": -1.22, "O11": -1.23, "O16": -1.22, "O25": -1.23, "O30": -1.21, "O39": -1.24, "O44": -1.22, "O53": -1.23}, "homo_lumo_gap_eV": {"r²SCAN+rVV10": 3.38, "HSE06-D3(BJ)": 4.22}, "positions_Å": "Hf1 10.00 9.91 11.17; O2 8.51 9.09 9.77; C3 8.64 8.41 8.72; C4 7.33 8.28 7.93; F5 7.47 7.60 6.79; F6 6.86 9.50 7.61; F7 6.40 7.67 8.67; C8 9.78 7.78 8.25; C9 10.95 7.77 9.03; C10 12.17 7.05 8.55; O11 11.05 8.35 10.15; H12 9.75 7.24 7.32; H13 12.58 6.44 9.36; H14 12.93 7.80 8.31; H15 11.98 6.44 7.67; O16 10.53 10.81 9.24; C17 9.88 11.53 8.44; C18 10.58 11.70 7.08; F19 11.77 12.29 7.24; F20 10.79 10.50 6.52; F21 9.86 12.44 6.22; C22 8.68 12.17 8.67; C23 8.09 12.14 9.95; C24 6.82 12.87 10.21; O25 8.59 11.51 10.93; H26 8.22 12.75 7.89; H27 6.02 12.13 10.35; H28 6.90 13.43 11.14; H29 6.54 13.53 9.40; O30 12.02 10.63 11.29; C31 12.73 11.04 12.24; C32 14.22 11.09 11.89; F33 14.98 11.50 12.92; F34 14.66 9.88 11.52; F35 14.43 11.93 10.87; C36 12.31 11.45 13.49; C37 10.94 11.50 13.80; C38 10.48 12.04 15.11; O39 10.03 11.11 13.00; H40 13.03 11.79 14.22; H41 10.02 11.22 15.68; H42 11.29 12.47 15.70; H43 9.70 12.78 14.95; O44 10.92 8.59 12.67; C45 10.51 8.16 13.78; C46 11.61 7.50 14.62; F47 11.17 7.05 15.81; F48 12.15 6.47 13.96; F49 12.60 8.38 14.87; C50 9.22 8.21 14.28; C51 8.17 8.68 13.47; C52 6.75 8.63 13.96; O53 8.34 9.15 12.31; H54 9.00 7.80 15.25; H55 6.13 8.13 13.22; H56 6.38 9.66 14.04; H57 6.66 8.14 14.92"}, {"state": "HfF₄", "formula": "HfF₄", "bonded_neighbours_Å": {"Hf1": "F5 1.89, F2 1.89, F4 1.89, F3 1.89"}, "bader_charges_e": {"Hf1": 2.78, "F5": -0.69}}]}, "notes_on_the_results": {"doubts": ["In the surface with 3 tfac on its Hf atom and 3 F fewer the ligands come within 2.7 Å of their periodic images, so its energy is that of a crowded layer.", "In the surface with 4 tfac on its Hf atom and 4 F fewer the ligands come within 2.6 Å of their periodic images, so its energy is that of a crowded layer."]}, "run_times": ["r²SCAN+rVV10 relaxation in our DFT code, with the learned potential PET-MAD choosing the steps, 21 runs (155 to 212 atoms): 59 to 1,219 s each on 16 vCPUs (AMD EPYC, Intel Xeon, Intel Xeon Platinum 8488C).", "r²SCAN+rVV10 single point in our DFT code, with a search for lower electronic states, 25 runs (155 to 212 atoms): 144 to 4,247 s each on 16 vCPUs (AMD EPYC, AMD EPYC 9755, Intel Xeon).", "search for low forms with the learned potential PET-MAD and D3(BJ), 9 runs (155 to 212 atoms): 2,435 to 10,247 s each on 16 vCPUs (AMD EPYC, Intel Xeon).", "search for low forms with the learned potential PET-MAD and D3(BJ), 3 runs (155 to 160 atoms): 2,916 to 3,122 s each on 32 vCPUs (AMD EPYC).", "rev-vdW-DF2 single point in our DFT code, with a search for lower electronic states, 5 runs (155 to 212 atoms): 68 to 245 s each on 16 vCPUs (AMD EPYC, AMD EPYC 9755, Intel Xeon 6975P-C).", "RPBE single point in our DFT code, with a search for lower electronic states, 5 runs (155 to 212 atoms): 55 to 235 s each on 16 vCPUs (AMD EPYC, AMD EPYC 9755, Intel Xeon 6975P-C).", "HSE06-D3(BJ) single point in our DFT code, with a search for lower electronic states, 2 runs (155 to 160 atoms): 26 to 29 s each on one H200.", "ωB97M-V single point in our DFT code, with a search for lower electronic states, 2 runs (155 to 160 atoms): 72 to 75 s each on one H200.", "HSE06-D3(BJ) single point in our DFT code, with a search for lower electronic states, 3 runs (155 to 212 atoms): 26 to 36 s each on one H100.", "ωB97M-V single point in our DFT code, with a search for lower electronic states, 3 runs (155 to 212 atoms): 77 to 117 s each on one H100.", "search for a molecule's low forms with the learned potential OrbMol-v2, 4 runs (2 to 57 atoms): 16 to 464 s each on 8 vCPUs (AMD EPYC, Intel Xeon).", "r²SCAN+rVV10 relaxation of a molecule in our DFT code, with the learned potential OrbMol-v2 choosing the steps, 5 runs (2 to 57 atoms): 12 to 250 s each on 16 vCPUs (AMD EPYC, Intel Xeon).", "r²SCAN+rVV10 single point of a molecule in our DFT code, with a search for lower electronic states, 5 runs (15 to 57 atoms): 43 to 405 s each on 16 vCPUs (AMD EPYC, Intel Xeon).", "rev-vdW-DF2 single point of a molecule in our DFT code, with a search for lower electronic states, 2 runs (15 to 57 atoms): 20 to 53 s each on 16 vCPUs (AMD EPYC).", "RPBE single point of a molecule in our DFT code, with a search for lower electronic states, 2 runs (15 to 57 atoms): 10 to 35 s each on 16 vCPUs (AMD EPYC).", "HSE06-D3(BJ) single point of a molecule in our DFT code, with a search for lower electronic states, 3 runs (5 to 57 atoms): 11 to 22 s each on one H200.", "ωB97M-V single point of a molecule in our DFT code, with a search for lower electronic states, 2 runs (15 to 57 atoms): 22 to 36 s each on one H200.", "r²SCAN+rVV10 single point of a molecule in our DFT code, with a search for lower electronic states, 4 runs (2 to 5 atoms): 27 to 57 s each on 8 vCPUs (AMD EPYC).", "rev-vdW-DF2 single point of a molecule in our DFT code, with a search for lower electronic states, 2 runs (2 to 5 atoms): 18 to 22 s each on 8 vCPUs (AMD EPYC).", "RPBE single point of a molecule in our DFT code, with a search for lower electronic states, 2 runs (2 to 5 atoms): 9 to 11 s each on 8 vCPUs (AMD EPYC).", "HSE06-D3(BJ) single point of a molecule in our DFT code, with a search for lower electronic states (2 atoms): 19 s on 8 vCPUs (AMD EPYC).", "ωB97M-V single point of a molecule in our DFT code, with a search for lower electronic states (2 atoms): 66 s on 8 vCPUs (AMD EPYC).", "ωB97M-V single point of a molecule in our DFT code, with a search for lower electronic states (5 atoms): 17 s on one H100.", "a run of our DFT code that needed more memory (155 atoms): 655 s on 16 vCPUs (AMD EPYC).", "r²SCAN+rVV10 single point in our DFT code, with a search for lower electronic states (155 atoms): 301 s on 32 vCPUs (AMD EPYC).", "r²SCAN+rVV10 single point of the bulk crystal in our DFT code, with a search for lower electronic states (30 atoms): 32 s on 16 vCPUs (AMD EPYC).", "rev-vdW-DF2 single point of the bulk crystal in our DFT code, with a search for lower electronic states (30 atoms): 13 s on 16 vCPUs (AMD EPYC).", "RPBE single point of the bulk crystal in our DFT code, with a search for lower electronic states (30 atoms): 12 s on 16 vCPUs (AMD EPYC).", "HSE06-D3(BJ) single point of the bulk crystal in our DFT code, with a search for lower electronic states (30 atoms): 26 s on one H200.", "ωB97M-V single point of the bulk crystal in our DFT code, with a search for lower electronic states (30 atoms): 43 s on one H200."]}